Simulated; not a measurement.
{"formula": "WMoS4", "space_group": "P-3m1", "property": "surface energy and band edges", "of": {"face": "(0 0 0 1)", "termination": "S, with W at 1.56 Å, S at 3.12 Å, S at 6.24 Å and Mo at 7.79 Å beneath it as cut"}, "method": {"name": "r²SCAN+rVV10 on a slab, with HSE06 for the band edges that are marked so", "program": "dft", "known_error": "In our tests on ten faces, ionisation energies were on average 0.4 eV off in HSE06 and 0.8 in r²SCAN, and up to 1.1 and 1.7 too low (MgO), and seven faces' affinities 0.3 and 0.4 eV off on average, and up to 0.9 and 1.2; the surface energy is untested."}, "notes": ["Layers, chains or molecules can stay where the learned potential left them, with forces under the limit, so the outer atoms' moves are unsure.", "The cut breaks no bond between nearest neighbours.", "The slab is bare and stoichiometric. A learned potential (PET-OMat) chose its cut and starting positions, from which r²SCAN+rVV10 relaxed it, with its middle held. A reconstruction may have been missed.", "The values leave out spin–orbit coupling."], "caution": "The crystal's structure or ground state is in some doubt; see the notes after the results.", "values": {"surface_energy_J_per_m2": 0.2, "cleavage_energy_meV_per_A2": 24.7, "ionisation_energy_eV": 5.35, "electron_affinity_eV": 4.37, "ionisation_energy_hse06_eV": 5.54, "electron_affinity_hse06_eV": 4.2, "gap_at_face_eV": 0.98, "tensile_surface_stress_averaged_over_directions_N_per_m": 0.0, "outer_atoms_move_out_from_slab_middle_A": {"S": 0.0}}, "structure": {"cell": {"a": 3.172, "c": 24.925}, "sites": [["W", "2d", "1/3", "2/3", 0.1253], ["Mo", "2d", "1/3", "2/3", 0.6247], ["S", "2d", "1/3", "2/3", 0.3128], ["S", "2d", "1/3", "2/3", 0.4377], ["S", "2d", "1/3", "2/3", 0.8121], ["S", "2d", "1/3", "2/3", 0.9374]], "relaxed_in": "r²SCAN+rVV10", "starting_structure": "a calculated one from the Alexandria database", "slab": {"atoms": 24, "thickness_A": 49.9, "surface_cell": {"a": 3.17, "b": 3.17, "gamma": 120.0}}}, "ground_state": {"method": "r²SCAN+rVV10", "program": "dft", "energy_above_hull_meV_per_atom": 0, "magnetic_order": "none"}, "notes_on_the_results": {"notes": ["Another cut of this face gives 0.2 J/m².", "The remaining notes are on the crystal's structure and ground state.", "The crystal's relaxation moved far from the starting structure.", "At its size, the gap in r²SCAN+rVV10 is typically 20 to 40% too narrow, by our tests, and can be under half the real one."]}, "run_times": {"this_property": ["The learned potential PET-OMat, first guess at the structure, which DFT may not use (12 atoms): 10 s on 4 vCPUs (Intel Xeon).", "The learned potential PET-OMat, screening and relaxations of candidate slabs (at most 128 atoms, 15 faces): 6.5 min on 16 vCPUs (AMD EPYC).", "r²SCAN+rVV10 relaxation in a fixed cell, 4 runs (49 k-points, cell with vacuum, 2 steps): from 7 s (12 atoms) to 8 s (24 atoms) on 16 vCPUs (AMD EPYC), summing to 29 s.", "r²SCAN+rVV10 single point, 5 runs (12 atoms): from 8 s (81 k-points, cell with vacuum) to 16 s (36 k-points, cell with vacuum) on 4 vCPUs, summing to 57 s.", "r²SCAN+rVV10 single point, 2 runs (24 atoms, 81 k-points, cell with vacuum): 8 s each on 16 vCPUs (AMD EPYC).", "r²SCAN+rVV10 single point with band energies, 2 runs (24 atoms, 81 k-points, bands at 19 k-points, cell with vacuum): 14 to 15 s each on 16 vCPUs (AMD EPYC).", "r²SCAN+rVV10 single point with band energies (12 atoms, 144 k-points, bands at 1 k-point): 20 s on 4 vCPUs (Intel Xeon).", "HSE06 single point with band energies (12 atoms, 144 k-points, bands at 1 k-point): 35 s on 16 vCPUs (AMD EPYC).", "HSE06 single point, 3 runs (12 atoms): from 23 s (36 k-points, cell with vacuum) to 60 s (144 k-points) on 16 vCPUs (AMD EPYC), summing to 1.8 min.", "Together these used 2.8 vCPU-hours.", "These runs were for 2 cuts of its faces together."]}}